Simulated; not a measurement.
{"formula": "Ba2YGaTe5", "space_group": "Cmc2_1", "property": "the gap in a hybrid whose exact exchange follows the crystal's screening at every distance", "method": {"name": "a range-separated dielectric-dependent hybrid, starting from the crystal as relaxed in r²SCAN+rVV10", "program": "dft", "run_in": "DD-RSH-CAM", "by_quantity": ["band gap: DD-RSH-CAM; without spin–orbit coupling, which may invert its bands"], "in_general": "DD-RSH-CAM (Chen et al., 2018, Phys. Rev. Materials 2, 073803) has full exact exchange at short range, and at long range a share 1/ε∞, by r²SCAN. Elements beyond Ni bring spin–orbit coupling, except beside some lanthanides. Zero-point motion is omitted. On 37 semiconductors without O or Cu, at measured cells, its mean error was 0.16 eV, and plain HSE06's 0.22. Many oxides' gaps are 0.5 to 1 eV too wide. The DFT code gives the permittivity, the screening and the levels. Our own scripts fit the range, and find the band edges, taking levels between the k-mesh's points from a like hybrid of shorter range."}, "caution": "Some of these results are doubtful; see the notes after them.", "structure": {"cell": {"a": 4.467, "b": 20.16, "c": 14.149}, "sites": [["Ba", "4a", 0, 0.1215, 0], ["Ba", "4a", 0, 0.1268, 0.3612], ["Y", "4a", 0, 0.204, 0.6625], ["Ga", "4a", 0, 0.4405, 0.2609], ["Te", "4a", 0, 0.0439, 0.653], ["Te", "4a", 0, 0.2969, 0.0175], ["Te", "4a", 0, 0.3126, 0.3168], ["Te", "4a", 0, 0.3518, 0.6795], ["Te", "4a", 0, 0.4984, 0.9207]], "relaxed_in": "r²SCAN+rVV10", "starting_structure": "a measured one from the Crystallography Open Database"}, "values": {"band_gap_by_DD-RSH-CAM_in_eV": null, "excess_of_the_least_direct_gap_over_the_band_gap_by_DD-RSH-CAM_in_eV": null, "electronic_permittivity_by_r²SCAN": 7.57, "inverse_range_of_the_screening_in_Å⁻¹": 1.17}, "notes_on_the_results": {"notes": ["The DFT code calculated the crystal as relaxed in r²SCAN+rVV10, with no atom moved, and made its orbitals self-consistent in the dielectric-dependent hybrid DD-RSH-CAM. Here its share of exact exchange falls from 100% at short range to 13.2% at long range, and the rest is PBE's. The share is half way down when two electrons are 0.41 Å apart.", "The share at long range is the inverse of the electronic permittivity, which by perturbation theory in r²SCAN is 7.57, the mean of the principal values 7.04, 7.56 and 8.11.", "The inverse range, μ = 1.17 Å⁻¹, is fitted to the screening, as calculated at 1456 wavevectors in the random-phase approximation on r²SCAN's bands.", "Band gap in DD-RSH-CAM, without spin–orbit coupling: 1.35 eV, direct, at Γ.", "The gap with the coupling isn't given. With the coupling, r²SCAN's gap is 0.49 eV, but it may be one between inverted bands, which this hybrid would misjudge. In an ordinary gap the coupling makes about the same change in r²SCAN and in the hybrid, and that couldn't be shown here."], "on_the_method": {"caveats": ["The gap with the coupling isn't given. With the coupling, r²SCAN's gap is 0.49 eV, but it may be one between inverted bands, which this hybrid would misjudge."]}}, "run_times": {"this_calculation": ["r²SCAN DFPT permittivity and Born charges with their ground state (18 atoms, 81 k-points, further k-points of its own for the field's response): 3.2 min on 16 vCPUs (AMD EPYC).", "RPA@r²SCAN dielectric matrix at one q-point with its ground state (18 atoms, 3 k-points, 2,658 empty bands, 100 eV screening cutoff): 8.6 min on 16 vCPUs (Intel Xeon).", "DD-RSH-CAM single point (18 atoms, 24 k-points): 4.0 min on 32 vCPUs (AMD EPYC).", "DD-RSH-CAM's screened stand-in single point with band energies (18 atoms, 24 k-points, bands at 3 k-points): 3.2 min on 32 vCPUs (AMD EPYC).", "r²SCAN+SOC single point with band energies (18 atoms, 20 k-points, with a search for the band edges over many further k-points): 2.4 min on 16 vCPUs (AMD EPYC).", "Together these used 7.6 vCPU-hours."]}}